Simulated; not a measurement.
{"formula": "MgFeP4O12", "space_group": "C2/c", "property": "infrared spectrum", "method": {"name": "r²SCAN+U (U = 2.5 eV on Fe), from the harmonic vibrations at Γ and the Born charges, with those charges from Berry phases, and with the electronic permittivity in HSE06", "program": "dft", "known_error": "In our tests of r²SCAN on 200 measured infrared and Raman lines of 41 crystals, half of the frequencies were within 1.6% and nine in ten within 7%, soft ones worst, but no intensity was compared with a measurement; none of those tests was on a magnet."}, "notes": ["In our tests HSE06's electronic permittivity was 5% below the measured one in MnO, and 7 to 25% below PBEsol+U's in four oxides.", "By symmetry, the optical modes are 25Ag + 26Bg, seen in Raman spectra alone; and 27Au + 27Bu, seen in infrared spectra alone.", "Only a few kinds of bond are examined in naming a mode's motion, so it may also stretch others.", "The lines are at their harmonic, transverse frequencies. Stability away from Γ wasn't calculated. Intensities are areas, averaged over directions and for a mole of the formula as it's written. A relative one has the largest as 100, and is null where symmetry forbids the line. Brackets give the direction of the field that is absorbed. Only the main shares of the kinetic energy are given.", "The remaining notes are on the crystal's structure and ground state.", "In our tests on oxides, the gap in r²SCAN with a U missed measured ones by 0.5 eV on average, and was about as often too wide as too narrow.", "r²SCAN+U can choose the wrong magnetic order, or give one to a crystal that really has none."], "values": {"infrared_active_lines": 54, "strongest_line_cm-1": 1004, "its_intensity_km_per_mol": 2464, "total_intensity_km_per_mol": 12827, "highest_polar_longitudinal_frequency_cm-1": 1374, "lines": [{"frequency_cm-1": 75, "symmetry": "Ag", "relative_intensity": null, "raman_active": true, "kinetic_energy": "O 93%", "motion": "bends P₄O₁₂ groups"}, {"frequency_cm-1": 85, "symmetry": "Bg", "relative_intensity": null, "raman_active": true, "kinetic_energy": "O 92%", "motion": "bends P₄O₁₂ groups"}, {"frequency_cm-1": 94, "symmetry": "Ag", "relative_intensity": null, "raman_active": true, "kinetic_energy": "O 74%, P 26%", "motion": "turns P₄O₁₂ groups"}, {"frequency_cm-1": 97, "symmetry": "Bu (⊥ b)", "relative_intensity": 0, "raman_active": false, "kinetic_energy": "O 68%, P 29%", "motion": "shifts P₄O₁₂ groups"}, {"frequency_cm-1": 98, "symmetry": "Au (∥ b)", "relative_intensity": 0, "raman_active": false, "kinetic_energy": "O 46%, P 30%, Fe 23%", "motion": "shifts P₄O₁₂ groups"}, {"frequency_cm-1": 108, "symmetry": "Bg", "relative_intensity": null, "raman_active": true, "kinetic_energy": "O 69%, P 28%", "motion": "turns P₄O₁₂ groups"}, {"frequency_cm-1": 126, "symmetry": "Au (∥ b)", "relative_intensity": 0, "raman_active": false, "kinetic_energy": "O 60%, P 33%", "motion": "shifts P₄O₁₂ groups"}, {"frequency_cm-1": 130, "symmetry": "Bg", "relative_intensity": null, "raman_active": true, "kinetic_energy": "O 79%, P 20%", "motion": "turns P₄O₁₂ groups"}, {"frequency_cm-1": 141, "symmetry": "Au (∥ b)", "relative_intensity": 0, "raman_active": false, "kinetic_energy": "O 55%, Fe 35%", "motion": "bends P₄O₁₂ groups"}, {"frequency_cm-1": 143, "symmetry": "Bu (⊥ b)", "relative_intensity": 0, "raman_active": false, "kinetic_energy": "O 56%, Fe 23%, P 16%"}, {"frequency_cm-1": 157, "symmetry": "Bu (⊥ b)", "relative_intensity": 1, "raman_active": false, "kinetic_energy": "O 58%, Fe 36%", "motion": "bends P₄O₁₂ groups"}, {"frequency_cm-1": 164, "symmetry": "Ag", "relative_intensity": null, "raman_active": true, "kinetic_energy": "O 72%, P 25%", "motion": "turns P₄O₁₂ groups"}, {"frequency_cm-1": 170, "symmetry": "Bg", "relative_intensity": null, "raman_active": true, "kinetic_energy": "O 68%, P 26%", "motion": "bends P₄O₁₂ groups"}, {"frequency_cm-1": 181, "symmetry": "Bu (⊥ b)", "relative_intensity": 0, "raman_active": false, "kinetic_energy": "Fe 54%, O 30%"}, {"frequency_cm-1": 184, "symmetry": "Au (∥ b)", "relative_intensity": 0, "raman_active": false, "kinetic_energy": "O 46%, Fe 39%"}, {"frequency_cm-1": 188, "symmetry": "Ag", "relative_intensity": null, "raman_active": true, "kinetic_energy": "O 74%, P 23%"}, {"frequency_cm-1": 195, "symmetry": "Bg", "relative_intensity": null, "raman_active": true, "kinetic_energy": "O 82%", "motion": "bends P₄O₁₂ groups"}, {"frequency_cm-1": 198, "symmetry": "Au (∥ b)", "relative_intensity": 0, "raman_active": false, "kinetic_energy": "O 60%, Fe 32%"}, {"frequency_cm-1": 205, "symmetry": "Bu (⊥ b)", "relative_intensity": 0, "raman_active": false, "kinetic_energy": "O 58%, Fe 33%", "motion": "bends P₄O₁₂ groups"}, {"frequency_cm-1": 206, "symmetry": "Bg", "relative_intensity": null, "raman_active": true, "kinetic_energy": "O 70%, P 19%", "motion": "bends P₄O₁₂ groups"}, {"frequency_cm-1": 207, "symmetry": "Au (∥ b)", "relative_intensity": 0, "raman_active": false, "kinetic_energy": "O 49%, Fe 42%"}, {"frequency_cm-1": 217, "symmetry": "Ag", "relative_intensity": null, "raman_active": true, "kinetic_energy": "O 76%, P 22%", "motion": "bends P₄O₁₂ groups"}, {"frequency_cm-1": 221, "symmetry": "Bu (⊥ b)", "relative_intensity": 5, "raman_active": false, "kinetic_energy": "Fe 51%, O 45%"}, {"frequency_cm-1": 229, "symmetry": "Au (∥ b)", "relative_intensity": 0, "raman_active": false, "kinetic_energy": "O 53%, Fe 41%"}, {"frequency_cm-1": 230, "symmetry": "Ag", "relative_intensity": null, "raman_active": true, "kinetic_energy": "O 83%, P 16%", "motion": "bends P₄O₁₂ groups"}, {"frequency_cm-1": 241, "symmetry": "Ag", "relative_intensity": null, "raman_active": true, "kinetic_energy": "O 52%, Mg 28%, P 21%", "motion": "bends P₄O₁₂ groups"}, {"frequency_cm-1": 245, "symmetry": "Bu (⊥ b)", "relative_intensity": 1, "raman_active": false, "kinetic_energy": "O 75%, Fe 18%", "motion": "bends P₄O₁₂ groups"}, {"frequency_cm-1": 247, "symmetry": "Bg", "relative_intensity": null, "raman_active": true, "kinetic_energy": "O 55%, Mg 30%, P 15%"}, {"frequency_cm-1": 249, "symmetry": "Au (∥ b)", "relative_intensity": 2, "raman_active": false, "kinetic_energy": "O 76%, Fe 15%", "motion": "bends P₄O₁₂ groups"}, {"frequency_cm-1": 282, "symmetry": "Bu (⊥ b)", "relative_intensity": 11, "raman_active": false, "kinetic_energy": "O 58%, Mg 25%"}, {"frequency_cm-1": 286, "symmetry": "Au (∥ b)", "relative_intensity": 0, "raman_active": false, "kinetic_energy": "O 67%, Fe 22%", "motion": "bends P₄O₁₂ groups"}, {"frequency_cm-1": 290, "symmetry": "Bu (⊥ b)", "relative_intensity": 14, "raman_active": false, "kinetic_energy": "Mg 58%, O 28%"}, {"frequency_cm-1": 291, "symmetry": "Bg", "relative_intensity": null, "raman_active": true, "kinetic_energy": "O 53%, Mg 40%", "motion": "bends P₄O₁₂ groups"}, {"frequency_cm-1": 298, "symmetry": "Bu (⊥ b)", "relative_intensity": 3, "raman_active": false, "kinetic_energy": "O 55%, Mg 30%"}, {"frequency_cm-1": 302, "symmetry": "Bg", "relative_intensity": null, "raman_active": true, "kinetic_energy": "O 54%, Mg 40%", "motion": "bends P₄O₁₂ groups"}, {"frequency_cm-1": 302, "symmetry": "Ag", "relative_intensity": null, "raman_active": true, "kinetic_energy": "O 56%, Mg 33%", "motion": "bends P₄O₁₂ groups"}, {"frequency_cm-1": 318, "symmetry": "Au (∥ b)", "relative_intensity": 9, "raman_active": false, "kinetic_energy": "O 68%, Mg 22%", "motion": "bends P₄O₁₂ groups"}, {"frequency_cm-1": 324, "symmetry": "Bg", "relative_intensity": null, "raman_active": true, "kinetic_energy": "O 72%, P 15%", "motion": "bends P₄O₁₂ groups"}, {"frequency_cm-1": 329, "symmetry": "Au (∥ b)", "relative_intensity": 6, "raman_active": false, "kinetic_energy": "O 84%", "motion": "bends P₄O₁₂ groups"}, {"frequency_cm-1": 331, "symmetry": "Ag", "relative_intensity": null, "raman_active": true, "kinetic_energy": "O 86%", "motion": "bends P₄O₁₂ groups"}, {"frequency_cm-1": 331, "symmetry": "Bu (⊥ b)", "relative_intensity": 5, "raman_active": false, "kinetic_energy": "O 74%, Mg 21%", "motion": "bends P₄O₁₂ groups"}, {"frequency_cm-1": 342, "symmetry": "Bu (⊥ b)", "relative_intensity": 0, "raman_active": false, "kinetic_energy": "O 88%", "motion": "bends P₄O₁₂ groups"}, {"frequency_cm-1": 343, "symmetry": "Ag", "relative_intensity": null, "raman_active": true, "kinetic_energy": "O 89%", "motion": "bends P₄O₁₂ groups"}, {"frequency_cm-1": 344, "symmetry": "Au (∥ b)", "relative_intensity": 4, "raman_active": false, "kinetic_energy": "O 75%, Mg 19%", "motion": "bends P₄O₁₂ groups"}, {"frequency_cm-1": 359, "symmetry": "Bg", "relative_intensity": null, "raman_active": true, "kinetic_energy": "O 67%, Mg 16%, P 16%", "motion": "bends P₄O₁₂ groups"}, {"frequency_cm-1": 377, "symmetry": "Bu (⊥ b)", "relative_intensity": 5, "raman_active": false, "kinetic_energy": "O 77%", "motion": "bends P₄O₁₂ groups"}, {"frequency_cm-1": 383, "symmetry": "Ag", "relative_intensity": null, "raman_active": true, "kinetic_energy": "O 80%, P 20%", "motion": "bends P₄O₁₂ groups"}, {"frequency_cm-1": 384, "symmetry": "Au (∥ b)", "relative_intensity": 6, "raman_active": false, "kinetic_energy": "O 71%, Mg 19%", "motion": "bends P₄O₁₂ groups"}, {"frequency_cm-1": 391, "symmetry": "Bg", "relative_intensity": null, "raman_active": true, "kinetic_energy": "O 77%", "motion": "bends P₄O₁₂ groups"}, {"frequency_cm-1": 399, "symmetry": "Bu (⊥ b)", "relative_intensity": 3, "raman_active": false, "kinetic_energy": "O 83%", "motion": "bends P₄O₁₂ groups"}, {"frequency_cm-1": 408, "symmetry": "Au (∥ b)", "relative_intensity": 4, "raman_active": false, "kinetic_energy": "O 87%", "motion": "bends P₄O₁₂ groups"}, {"frequency_cm-1": 413, "symmetry": "Ag", "relative_intensity": null, "raman_active": true, "kinetic_energy": "O 69%, P 18%", "motion": "bends P₄O₁₂ groups"}, {"frequency_cm-1": 416, "symmetry": "Bg", "relative_intensity": null, "raman_active": true, "kinetic_energy": "O 68%, P 22%", "motion": "bends P₄O₁₂ groups"}, {"frequency_cm-1": 434, "symmetry": "Bg", "relative_intensity": null, "raman_active": true, "kinetic_energy": "O 88%", "motion": "bends P₄O₁₂ groups"}, {"frequency_cm-1": 447, "symmetry": "Ag", "relative_intensity": null, "raman_active": true, "kinetic_energy": "O 89%", "motion": "bends P₄O₁₂ groups"}, {"frequency_cm-1": 450, "symmetry": "Bg", "relative_intensity": null, "raman_active": true, "kinetic_energy": "O 57%, P 41%", "motion": "bends P₄O₁₂ groups"}, {"frequency_cm-1": 450, "symmetry": "Ag", "relative_intensity": null, "raman_active": true, "kinetic_energy": "O 60%, P 40%", "motion": "bends P₄O₁₂ groups"}, {"frequency_cm-1": 459, "symmetry": "Au (∥ b)", "relative_intensity": 2, "raman_active": false, "kinetic_energy": "O 57%, P 40%", "motion": "bends P₄O₁₂ groups"}, {"frequency_cm-1": 466, "symmetry": "Bu (⊥ b)", "relative_intensity": 1, "raman_active": false, "kinetic_energy": "O 50%, P 37%", "motion": "bends P₄O₁₂ groups"}, {"frequency_cm-1": 494, "symmetry": "Bu (⊥ b)", "relative_intensity": 24, "raman_active": false, "kinetic_energy": "O 68%, P 30%", "motion": "bends P₄O₁₂ groups"}, {"frequency_cm-1": 501, "symmetry": "Ag", "relative_intensity": null, "raman_active": true, "kinetic_energy": "O 69%, P 29%", "motion": "bends P₄O₁₂ groups"}, {"frequency_cm-1": 501, "symmetry": "Au (∥ b)", "relative_intensity": 23, "raman_active": false, "kinetic_energy": "O 58%, P 35%", "motion": "bends P₄O₁₂ groups"}, {"frequency_cm-1": 515, "symmetry": "Bu (⊥ b)", "relative_intensity": 2, "raman_active": false, "kinetic_energy": "O 80%, P 19%", "motion": "bends P₄O₁₂ groups"}, {"frequency_cm-1": 522, "symmetry": "Au (∥ b)", "relative_intensity": 0, "raman_active": false, "kinetic_energy": "O 94%", "motion": "bends P₄O₁₂ groups"}, {"frequency_cm-1": 540, "symmetry": "Bg", "relative_intensity": null, "raman_active": true, "kinetic_energy": "O 73%, P 22%", "motion": "bends P₄O₁₂ groups"}, {"frequency_cm-1": 542, "symmetry": "Bu (⊥ b)", "relative_intensity": 12, "raman_active": false, "kinetic_energy": "O 73%, P 24%", "motion": "bends P₄O₁₂ groups"}, {"frequency_cm-1": 562, "symmetry": "Ag", "relative_intensity": null, "raman_active": true, "kinetic_energy": "O 77%, P 23%", "motion": "bends P₄O₁₂ groups"}, {"frequency_cm-1": 563, "symmetry": "Au (∥ b)", "relative_intensity": 1, "raman_active": false, "kinetic_energy": "O 66%, P 31%", "motion": "bends P₄O₁₂ groups"}, {"frequency_cm-1": 569, "symmetry": "Bg", "relative_intensity": null, "raman_active": true, "kinetic_energy": "O 81%, P 17%", "motion": "bends P₄O₁₂ groups"}, {"frequency_cm-1": 573, "symmetry": "Au (∥ b)", "relative_intensity": 2, "raman_active": false, "kinetic_energy": "O 67%, P 31%", "motion": "bends P₄O₁₂ groups"}, {"frequency_cm-1": 583, "symmetry": "Bu (⊥ b)", "relative_intensity": 0, "raman_active": false, "kinetic_energy": "O 66%, P 29%", "motion": "bends P₄O₁₂ groups"}, {"frequency_cm-1": 585, "symmetry": "Bg", "relative_intensity": null, "raman_active": true, "kinetic_energy": "O 83%, P 17%", "motion": "bends P₄O₁₂ groups"}, {"frequency_cm-1": 597, "symmetry": "Ag", "relative_intensity": null, "raman_active": true, "kinetic_energy": "O 79%, P 17%", "motion": "bends P₄O₁₂ groups"}, {"frequency_cm-1": 656, "symmetry": "Bg", "relative_intensity": null, "raman_active": true, "kinetic_energy": "P 50%, O 49%", "motion": "stretches P–O symmetrically"}, {"frequency_cm-1": 673, "symmetry": "Ag", "relative_intensity": null, "raman_active": true, "kinetic_energy": "O 52%, P 48%", "motion": "stretches P–O symmetrically"}, {"frequency_cm-1": 698, "symmetry": "Bu (⊥ b)", "relative_intensity": 8, "raman_active": false, "kinetic_energy": "P 64%, O 35%", "motion": "stretches P–O"}, {"frequency_cm-1": 700, "symmetry": "Au (∥ b)", "relative_intensity": 0, "raman_active": false, "kinetic_energy": "P 65%, O 35%", "motion": "stretches P–O"}, {"frequency_cm-1": 733, "symmetry": "Bu (⊥ b)", "relative_intensity": 9, "raman_active": false, "kinetic_energy": "P 53%, O 47%", "motion": "stretches P–O"}, {"frequency_cm-1": 734, "symmetry": "Au (∥ b)", "relative_intensity": 4, "raman_active": false, "kinetic_energy": "P 50%, O 50%", "motion": "stretches P–O"}, {"frequency_cm-1": 781, "symmetry": "Ag", "relative_intensity": null, "raman_active": true, "kinetic_energy": "P 72%, O 28%", "motion": "stretches P–O"}, {"frequency_cm-1": 808, "symmetry": "Bg", "relative_intensity": null, "raman_active": true, "kinetic_energy": "P 72%, O 28%", "motion": "stretches P–O"}, {"frequency_cm-1": 914, "symmetry": "Bg", "relative_intensity": null, "raman_active": true, "kinetic_energy": "O 88%", "motion": "stretches P–O antisymmetrically"}, {"frequency_cm-1": 914, "symmetry": "Ag", "relative_intensity": null, "raman_active": true, "kinetic_energy": "O 87%", "motion": "stretches P–O antisymmetrically"}, {"frequency_cm-1": 1004, "symmetry": "Bu (⊥ b)", "relative_intensity": 100, "raman_active": false, "kinetic_energy": "O 79%, P 21%", "motion": "stretches P–O"}, {"frequency_cm-1": 1016, "symmetry": "Au (∥ b)", "relative_intensity": 9, "raman_active": false, "kinetic_energy": "O 74%, P 26%", "motion": "stretches P–O"}, {"frequency_cm-1": 1021, "symmetry": "Bu (⊥ b)", "relative_intensity": 3, "raman_active": false, "kinetic_energy": "O 78%, P 22%", "motion": "stretches P–O"}, {"frequency_cm-1": 1034, "symmetry": "Au (∥ b)", "relative_intensity": 73, "raman_active": false, "kinetic_energy": "O 79%, P 20%", "motion": "stretches P–O"}, {"frequency_cm-1": 1053, "symmetry": "Ag", "relative_intensity": null, "raman_active": true, "kinetic_energy": "O 69%, P 31%", "motion": "stretches P–O"}, {"frequency_cm-1": 1064, "symmetry": "Bg", "relative_intensity": null, "raman_active": true, "kinetic_energy": "O 78%, P 22%", "motion": "stretches P–O"}, {"frequency_cm-1": 1070, "symmetry": "Ag", "relative_intensity": null, "raman_active": true, "kinetic_energy": "O 97%", "motion": "stretches P–O"}, {"frequency_cm-1": 1081, "symmetry": "Bg", "relative_intensity": null, "raman_active": true, "kinetic_energy": "O 86%", "motion": "stretches P–O"}, {"frequency_cm-1": 1099, "symmetry": "Bu (⊥ b)", "relative_intensity": 32, "raman_active": false, "kinetic_energy": "O 77%, P 23%", "motion": "stretches P–O"}, {"frequency_cm-1": 1112, "symmetry": "Au (∥ b)", "relative_intensity": 1, "raman_active": false, "kinetic_energy": "O 78%, P 22%", "motion": "stretches P–O"}, {"frequency_cm-1": 1120, "symmetry": "Bu (⊥ b)", "relative_intensity": 4, "raman_active": false, "kinetic_energy": "O 77%, P 23%", "motion": "stretches P–O"}, {"frequency_cm-1": 1120, "symmetry": "Au (∥ b)", "relative_intensity": 0, "raman_active": false, "kinetic_energy": "O 78%, P 22%", "motion": "stretches P–O"}, {"frequency_cm-1": 1143, "symmetry": "Bg", "relative_intensity": null, "raman_active": true, "kinetic_energy": "O 68%, P 32%", "motion": "stretches P–O"}, {"frequency_cm-1": 1164, "symmetry": "Ag", "relative_intensity": null, "raman_active": true, "kinetic_energy": "O 67%, P 33%", "motion": "stretches P–O"}, {"frequency_cm-1": 1254, "symmetry": "Ag", "relative_intensity": null, "raman_active": true, "kinetic_energy": "O 61%, P 39%", "motion": "stretches P–O antisymmetrically"}, {"frequency_cm-1": 1262, "symmetry": "Au (∥ b)", "relative_intensity": 13, "raman_active": false, "kinetic_energy": "O 59%, P 41%", "motion": "stretches P–O antisymmetrically"}, {"frequency_cm-1": 1264, "symmetry": "Bu (⊥ b)", "relative_intensity": 45, "raman_active": false, "kinetic_energy": "O 59%, P 41%", "motion": "stretches P–O antisymmetrically"}, {"frequency_cm-1": 1294, "symmetry": "Bg", "relative_intensity": null, "raman_active": true, "kinetic_energy": "O 59%, P 41%", "motion": "stretches P–O antisymmetrically"}, {"frequency_cm-1": 1301, "symmetry": "Bu (⊥ b)", "relative_intensity": 42, "raman_active": false, "kinetic_energy": "O 60%, P 40%", "motion": "stretches P–O antisymmetrically"}, {"frequency_cm-1": 1325, "symmetry": "Ag", "relative_intensity": null, "raman_active": true, "kinetic_energy": "O 60%, P 40%", "motion": "stretches P–O antisymmetrically"}, {"frequency_cm-1": 1326, "symmetry": "Bg", "relative_intensity": null, "raman_active": true, "kinetic_energy": "O 59%, P 41%", "motion": "stretches P–O antisymmetrically"}, {"frequency_cm-1": 1339, "symmetry": "Au (∥ b)", "relative_intensity": 25, "raman_active": false, "kinetic_energy": "O 60%, P 40%", "motion": "stretches P–O antisymmetrically"}]}, "structure": {"cell": {"a": 11.86, "b": 8.301, "c": 10.035, "beta": 119.12}, "sites": [["Mg", "4e", 0, 0.5497, 0.25], ["Fe", "4c", 0.25, 0.25, 0], ["P", "8f", 0.01, 0.2392, 0.4784], ["P", "8f", 0.1965, 0.009, 0.6957], ["O", "8f", 0.0316, 0.379, 0.4044], ["O", "8f", 0.0436, 0.2638, 0.9143], ["O", "8f", 0.0787, 0.1113, 0.1501], ["O", "8f", 0.1428, 0.1426, 0.5647], ["O", "8f", 0.198, 0.4241, 0.8185], ["O", "8f", 0.2284, 0.0788, 0.8452]], "relaxed_in": "r²SCAN+U (U = 2.5 eV on Fe)", "starting_structure": "a calculated one from the Materials Project"}, "ground_state": {"method": "r²SCAN+U", "program": "dft", "energy_above_hull_meV_per_atom": 0, "magnetic_order": "antiferromagnetic"}, "notes_on_the_results": {"notes": ["The Born charges, as means over directions and each element's atoms, are 2.41 for Mg, 2.41 for Fe, 3.58 for P and −1.59 for O. A line's dipole needn't follow from the mean Born charges, since their principal values run from 1.99 to 3.00 for Fe and from −3.20 to −0.92 for O."]}, "run_times": {"this_property": ["r²SCAN+U finite-difference Γ-point phonons with their ground state (36 atoms, 30 k-points, spin-polarised): 48 min on 16 vCPUs (AMD EPYC).", "r²SCAN+U single point with Berry-phase polarisation, 55 runs (36 atoms, 4×4×4 k-mesh, spin-polarised): 31 to 86 s each on 16 vCPUs, summing to 52 min.", "HSE06 single point (36 atoms, 9 k-points, spin-polarised): 5.5 min on 16 vCPUs (AMD EPYC).", "HSE06 DFPT permittivity and Born charges with their ground state (36 atoms, 9 k-points, further k-points of its own for the field's response, spin-polarised): 7.9 min on 32 vCPUs (AMD EPYC).", "Together these used 32 vCPU-hours."]}}